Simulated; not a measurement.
{"series": "Exchange of X in SnX2 with HF, in the gas", "what_changes": "the ligand X", "about": "These values are gathered from the members' own records, and the series may have further members that aren't given here. A pair of members is compared in the methods that have both. The methods disagree on it if two put it in opposite orders, each by more than any stated margin, and it's otherwise too close to tell if one is within that margin. Signs are counted likewise. A percentage is null where the mean size is within the margin. Agreement between methods doesn't show that they're right.", "quantities": [{"quantity": "the reaction's enthalpy at 298 K, in kJ/mol", "methods_and_checks": ["Single points, in Gaussian bases, on PBE0-D3(BJ) structures, with shared vibrational and spin–orbit terms. CCSD(T) is in a triple-zeta basis, with MP2's correction to quadruple zeta. A member may never have been made. The check that follows covers only the members that are marked as within it. On 30 measured exchange enthalpies (nearly all the mean, per ligand, of replacing all of a centre's halides, methyls or hydrides with HF or water), ωB97M-V is off by a mean of 5 kJ/mol (11%), and passes the marks that were set beforehand."], "members": [{"member": "SnCl2 (X = Cl)", "ωB97M-V": 18.4, "PBE0-D3(BJ)": 26.8, "r²SCAN-D4": 17.6, "ωB97M(2)": 17.1, "CCSD(T)": 23.2}, {"member": "Sn(hmds)2 (X = hmds, bis(trimethylsilyl)amido)", "ωB97M-V": -78.6, "PBE0-D3(BJ)": -71.1, "r²SCAN-D4": -88.0, "ωB97M(2)": -78.4}, {"member": "Sn(dmamp)2 (X = dmamp, 1-dimethylamino-2-methyl-2-propoxo)", "ωB97M-V": -19.1, "PBE0-D3(BJ)": -21.2, "r²SCAN-D4": -24.3, "ωB97M(2)": -16.3}], "agreement": {"margin": 4.0, "all methods": {"on_each_member's_sign": {"agree": 3, "disagree": 0}, "on_each_pair's_order": {"agree": 3, "disagree": 0}}, "PBE0-D3(BJ) against ωB97M-V": {"on_each_member's_sign": {"agree": 3, "disagree": 0}, "on_each_pair's_order": {"agree": 3, "disagree": 0}, "mean_difference": 4.6, "mean_absolute_difference_as_percent_of_the_mean_size": 15.5, "mean_absolute_difference_in_changes_between_members_as_percent_of_their_mean_size": 10.8}, "r²SCAN-D4 against ωB97M-V": {"on_each_member's_sign": {"agree": 3, "disagree": 0}, "on_each_pair's_order": {"agree": 3, "disagree": 0}, "mean_difference": -5.13, "mean_absolute_difference_as_percent_of_the_mean_size": 13.3, "mean_absolute_difference_in_changes_between_members_as_percent_of_their_mean_size": 8.9}, "ωB97M(2) against ωB97M-V": {"on_each_member's_sign": {"agree": 3, "disagree": 0}, "on_each_pair's_order": {"agree": 3, "disagree": 0}, "mean_difference": 0.567, "mean_absolute_difference_as_percent_of_the_mean_size": 3.7, "mean_absolute_difference_in_changes_between_members_as_percent_of_their_mean_size": 4.2}}}, {"quantity": "the saddle point's enthalpy over the separate reactants at 298 K, in kJ/mol", "methods_and_checks": ["Single points, in Gaussian bases, on PBE0-D3(BJ) structures, with shared vibrational and spin–orbit terms. CCSD(T) is in a triple-zeta basis, with MP2's correction to quadruple zeta. A member may never have been made. The check that follows covers only the members that are marked as within it. A check on 9 measured activation energies (of β-hydride elimination from alkyls of B, Al and Ga, and of the decay of SiH4, Si2H6 and GeH4) missed its marks, as only 5 gave a saddle in PBE0. With ωB97M-V added for such saddles, 9 of the same cases give one, and ωB97M-V is off by a mean of 10 kJ/mol (6.3%), and most on Si2H6, whose saddle lies under its products. Its changes between like molecules are 83% off, and too few are clear for a verdict. Any complex of the two reactants isn't calculated here. Where a Lewis acid meets a base such as NH3 or H2O, the barrier from their complex can be higher by 100 kJ/mol or more."], "members": [{"member": "SnCl2 (X = Cl)", "note": "The saddle lies below the separate reactants, which first bind to each other. In enthalpy the saddle lies below the separate products, so parting those takes more than this barrier.", "ωB97M-V": -7.5, "PBE0-D3(BJ)": -6.6, "r²SCAN-D4": -20.1, "ωB97M(2)": -5.3, "CCSD(T)": 1.0}, {"member": "Sn(hmds)2 (X = hmds, bis(trimethylsilyl)amido)", "note": "The saddle lies below the separate reactants, which first bind to each other.", "ωB97M-V": -33.7, "PBE0-D3(BJ)": -34.7, "r²SCAN-D4": -43.1, "ωB97M(2)": -27.7}, {"member": "Sn(dmamp)2 (X = dmamp, 1-dimethylamino-2-methyl-2-propoxo)", "note": "The saddle lies below the separate reactants, which first bind to each other. In enthalpy the saddle lies below the separate products, so parting those takes more than this barrier.", "ωB97M-V": -31.3, "PBE0-D3(BJ)": -33.3, "r²SCAN-D4": -40.6, "ωB97M(2)": -26.4}], "agreement": {"margin": 4.0, "all methods": {"on_each_member's_sign": {"agree": 2, "disagree": 0, "too_close_to_tell": 1}, "on_each_pair's_order": {"agree": 2, "disagree": 0, "too_close_to_tell": 1}}, "PBE0-D3(BJ) against ωB97M-V": {"on_each_member's_sign": {"agree": 3, "disagree": 0}, "on_each_pair's_order": {"agree": 2, "disagree": 0, "too_close_to_tell": 1}, "mean_difference": -0.7, "mean_absolute_difference_as_percent_of_the_mean_size": 5.4, "mean_absolute_difference_in_changes_between_members_as_percent_of_their_mean_size": 11.1}, "r²SCAN-D4 against ωB97M-V": {"on_each_member's_sign": {"agree": 3, "disagree": 0}, "on_each_pair's_order": {"agree": 2, "disagree": 0, "too_close_to_tell": 1}, "mean_difference": -10.4, "mean_absolute_difference_as_percent_of_the_mean_size": 43.2, "mean_absolute_difference_in_changes_between_members_as_percent_of_their_mean_size": 12.6}, "ωB97M(2) against ωB97M-V": {"on_each_member's_sign": {"agree": 3, "disagree": 0}, "on_each_pair's_order": {"agree": 2, "disagree": 0, "too_close_to_tell": 1}, "mean_difference": 4.37, "mean_absolute_difference_as_percent_of_the_mean_size": 18.1, "mean_absolute_difference_in_changes_between_members_as_percent_of_their_mean_size": 14.5}}}]}